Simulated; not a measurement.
{"formula": "V5SiC2", "space_group": "I4/mcm", "property": "dilute substitutional solute", "of": {"solute": "Sr"}, "method": {"name": "r²SCAN supercell, relaxed in a fixed cell and corrected for its strain", "program": "dft", "known_error": "In pure non-magnetic metals, plain r²SCAN missed 22 measured heats of solution by 0.13 eV on average and up to 0.5, 32 changes of volume by 0.6 Å³ and up to 3.8, with transition metals' the worst, and 18 bindings with a vacancy by 0.07 eV and up to 0.2, and all three heats at saturation were 0.3 to 0.7 eV too high; no compound was checked."}, "notes": ["One atom of Sr took the place of one of V or Si or C in a supercell of 80 atoms that repeats every 10.4 Å, and the atoms were relaxed in the fixed cell. Each of four unlike sites was calculated.", "An element's sites are numbered in the order in which the structure lists them."], "caution": "Some of these results are doubtful; see the notes after them.", "structure": {"cell": {"a": 5.7, "c": 10.436}, "sites": [["V", "4c", 0, 0, 0], ["V", "16l", 0.1565, 0.6565, 0.1333], ["Si", "4a", 0, 0, 0.25], ["C", "8h", 0.3537, 0.8537, 0]], "relaxed_in": "r²SCAN", "starting_structure": "a calculated one from the Open Quantum Materials Database"}, "values": {"replaces": "V", "site": ["V", "16l", 0.1565, 0.6565, 0.1333], "heat_of_solution_from_its_element_eV": 6.44, "chemical_potential_of_the_replaced_atom_for_that_heat_from_its_element_eV": -0.33, "heat_of_solution_at_saturation_eV": 6.52, "change_of_volume_Å3_per_solute_atom": 14.9}, "ground_state": {"method": "r²SCAN", "program": "dft", "energy_above_hull_meV_per_atom": 16, "magnetic_order": "none"}, "notes_on_the_results": {"notes": ["Its heat of solution on V2 is 6.44 eV, counted from fcc Sr (space group Fm-3m, ferromagnetic in r²SCAN, unlike the real metal; the moments lower that metal by about 8 meV per Sr atom). That is for the growth of the host that favours the solute most, with a chemical potential, counted from the element at 0 K, of −0.33 eV for V, in equilibrium with solid V₂C (structure by analogy) and solid V₆C₅ from the Materials Project. The heat would be 9.07 eV on V1, 9.37 eV on Si and 10.43 eV on C, in the growth that favours each. So those differences needn't be site preferences. The Sr prefers the site of V2 to that of Si by 3.02 eV where the host is grown poorest in V, and the site of V2 to that of Si by 2.84 eV where it is poorest in Si or C. At saturation the heat on V2 is 6.52 eV, with chemical potentials, counted from the elements at 0 K, of −0.07 eV for Sr and −0.33 eV for V, in equilibrium with solid V₃SiC (structure by analogy), solid V₂C (structure by analogy), solid V₆C₅ from the Materials Project and solid Sr₂Si from the Materials Project. That heat depends on how stable solid V₃SiC and solid V₂C really are, for which only a predicted structure was used. The higher the heat at saturation, the less dissolves.", "With the Sr on V2, relaxing moves the nearest atoms: 3 C by 0.08 to 0.23 Å outwards; 2 Si by 0.14 Å outwards; 1 V by 0.22 Å outwards. The Sr ends 0.30 Å off the site, and as nearest neighbours has 3 C at 2.44 to 2.49 Å, 5 V at 2.50 to 2.89 Å and 2 Si at 2.62 Å. By the cell's stress and the host's bulk modulus, each atom of Sr would swell the crystal by 14.9 Å³, or 141% of a mean atom's volume. For the fixed cell's strain, 0.14 eV has been taken off its energy there. For a large misfit, larger cells changed the heats by up to 0.2 eV in our three tests, and may change them by more. This state has no moments, and no run started with one on the solute.", "On V1 the Sr would change the volume by +14.0 Å³, and has 4 C at 2.37 Å, 8 V at 2.63 Å and 2 Si at 2.69 Å. On Si it would change the volume by +14.0 Å³, and has 10 V at 2.38 to 2.89 Å. On C it would change the volume by +19.3 Å³, and has 8 V at 2.33 to 2.55 Å and 1 C at 2.46 Å.", "No site between the atoms was calculated. Each cell was relaxed again after the Sr had been pushed 0.3 Å off its place, so that no symmetry could hold it. That lowered the cell's energy by 0.11 eV for the lone Sr on Si, and the results above are for that form. A lower form may still have been missed. Zero-point motion and the entropy of vibrations are left out."]}, "run_times": {"this_property": ["Choice of a supercell: 2 s on 16 vCPUs (AMD EPYC).", "r²SCAN single point, 3 runs (16 atoms, 960 k-points): 2.6 to 3.6 min each on 4 vCPUs (AMD EPYC), summing to 9.7 min.", "r²SCAN single point, 10 runs (80 atoms): from 49 s (3×3×3 k-mesh, spin-polarised) to 8.3 min (192 k-points) on 16 vCPUs (Intel Xeon), summing to 38 min.", "r²SCAN relaxation in a fixed cell, 13 runs (80 atoms, 3×3×3 k-mesh): from 31 s (4 steps) to 6.0 min (7 steps) on 16 vCPUs, summing to 36 min.", "Together these used 20 vCPU-hours.", "Its runs, timed or not, include those on the perfect crystal, but not any shared ones behind its elements' energies and its competing phases."]}}